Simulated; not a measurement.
{"material": "amorphous Zr₀.₇Nb₀.₃O₁.₃₁N₀.₅₆ on GaN", "family": "amorphous insulators on GaN and silicon carbide", "design": {"channel": "GaN", "host": "Zr", "guest": "Nb", "share": 0.3, "nitrogen": 0.3}, "what": "one cell of amorphous Zr₀.₇Nb₀.₃O₁.₃₁N₀.₅₆", "formula": "Nb11Zr26N21O48", "method": "Quenched from the melt with the learned potential PET-MAD, which also gave the vibrations, and relaxed with its cell in r²SCAN (our DFT code). The gap with vibrations is from one snapshot, so its difference from the gap at rest is noisy. A gap is at Γ. It passes over one filled level for every 20 anions, and up to as many empty ones that are spread over fewer than ten atoms. The optical permittivity is from r²SCAN in VASP.", "check_against_measurements": {"summary": "Barriers for holes were compared with 18 photoemission values from three groups, mostly of simple oxides on GaN. A change of insulator within one group's values was 0.63 eV off, against 1.03 eV for predicting no change, but among the metal oxides alone it was hardly better than predicting no change. Barriers for electrons failed the same check (1.6 eV off, no better than no change), and oxynitrides, the interface's own dipole and the other properties are unchecked.", "properties": {"barrier for holes": {"bar": "missed, with an error in a change of 0.63 eV, where 0.5 was allowed and predicting no change gives 1.03", "least_change_taken_as_resolved": "0.65 eV"}}, "failed": {"barrier for electrons": "an error in a change of 1.63 eV, against a bar of 0.50 and 1.60 for predicting no change"}}, "known_limit": "Against 12 measured cases on GaN and SiC, ten of this method's conduction edges were within about 0.8 eV, as often high as low. MgO's was about 3 eV too low, and that of an oxide of Al and Ti 1.5 eV too high. So a change in the barrier for electrons between insulators was no better than predicting none.", "caveats": ["By our own rule, a cell is partly crystallised if its cations' strongest Bragg peak is over half a perfect crystal's. Glassy ones have 0.15 to 0.4 of it, and some lie between.", "The hybrid's gaps of these glasses can miss those of real films by about 2 eV either way. Silica's is 9.9 eV against a measured 8.9 (Afanas'ev and Stesmans, 2000), and MgO's barriers on GaN are 2.3 eV for holes and 0.1 for electrons, against a measured 1.2 and 2.8 (Supardan and colleagues, 2019)."], "quench_ps": 13.8, "partly_crystallised": false, "density_g_cm3": 5.363, "optical_permittivity_zz": 5.967, "gap_ev": {"r2scan": 2.603, "hse06": 3.415, "dielectric_dependent_pbe0": 3.534, "dielectric_dependent_pbe0_with_vibrations": 3.385}, "cations": {"Nb": {"anions_around": 5.455, "median_bond_angstrom": 1.999}, "Zr": {"anions_around": 6.346, "median_bond_angstrom": 2.176}}, "largest_force_left_ev_angstrom": 0.05, "structure_from_learned_potential": {"lattice_angstrom": [[11.136, 0.0, 0.0], [0.0, 11.136, 0.0], [0.0, 0.0, 11.136]], "sites_fractional": [["O", 0.4371, 0.2713, 0.2959], ["O", 0.613, 0.2305, 0.9995], ["O", 0.301, 0.0717, 0.2777], ["O", 0.8758, 0.5909, 0.9711], ["O", 0.2728, 0.3459, 0.9996], ["O", 0.1482, 0.8988, 0.3707], ["Zr", 0.8353, 0.0589, 0.5207], ["Zr", 0.6824, 0.5211, 0.444], ["Zr", 0.3885, 0.6871, 0.3202], ["Nb", 0.2081, 0.6829, 0.8231], ["Nb", 0.4928, 0.7094, 0.6129], ["Nb", 0.2246, 0.514, 0.6034], ["Zr", 0.833, 0.3136, 0.249], ["N", 0.6617, 0.3815, 0.3125], ["O", 0.7589, 0.4483, 0.5924], ["O", 0.3421, 0.6793, 0.9523], ["Zr", 0.2845, 0.2502, 0.1866], ["N", 0.4473, 0.8739, 0.6753], ["O", 0.8745, 0.2314, 0.6022], ["Zr", 0.2107, 0.8349, 0.5371], ["O", 0.7001, 0.9898, 0.0374], ["O", 0.0079, 0.4413, 0.1706], ["Zr", 0.5998, 0.1989, 0.3859], ["Nb", 0.5657, 0.972, 0.5887], ["O", 0.6077, 0.8049, 0.5338], ["O", 0.3325, 0.1952, 0.8147], ["N", 0.8663, 0.1675, 0.1048], ["O", 0.3042, 0.3724, 0.525], ["O", 0.5841, 0.0722, 0.2135], ["Zr", 0.6253, 0.4959, 0.1559], ["Zr", 0.805, 0.2759, 0.9568], ["Zr", 0.9559, 0.6122, 0.6053], ["O", 0.3985, 0.1669, 0.0576], ["Zr", 0.106, 0.4497, 0.3305], ["O", 0.0588, 0.7416, 0.5504], ["O", 0.6668, 0.1477, 0.5638], ["N", 0.2966, 0.6774, 0.6555], ["O", 0.7204, 0.9635, 0.6791], ["Zr", 0.7122, 0.5933, 0.8512], ["O", 0.6405, 0.6343, 0.026], ["O", 0.7641, 0.1679, 0.8181], ["N", 0.9833, 0.7009, 0.2969], ["Zr", 0.9231, 0.7662, 0.9111], ["Zr", 0.3992, 0.2781, 0.6519], ["O", 0.1143, 0.103, 0.8739], ["O", 0.7704, 0.8347, 0.1854], ["N", 0.9137, 0.9615, 0.8997], ["Nb", 0.3064, 0.837, 0.0431], ["N", 0.2593, 0.732, 0.184], ["N", 0.4848, 0.4598, 0.0151], ["Nb", 0.746, 0.9695, 0.8544], ["N", 0.0707, 0.4756, 0.5266], ["O", 0.5383, 0.0281, 0.8685], ["Zr", 0.0314, 0.2766, 0.5217], ["N", 0.5023, 0.5845, 0.4744], ["O", 0.3655, 0.829, 0.4307], ["O", 0.858, 0.6546, 0.7548], ["N", 0.9923, 0.3363, 0.9226], ["N", 0.9874, 0.9738, 0.2063], ["N", 0.5363, 0.0199, 0.4279], ["Zr", 0.4437, 0.9592, 0.2915], ["N", 0.4564, 0.9124, 0.0753], ["N", 0.2038, 0.9737, 0.6566], ["O", 0.5291, 0.3279, 0.513], ["O", 0.8128, 0.9177, 0.3979], ["O", 0.93, 0.3784, 0.3818], ["Zr", 0.4151, 0.426, 0.389], ["Zr", 0.1626, 0.2902, 0.8406], ["Zr", 0.7157, 0.2974, 0.6785], ["Zr", 0.1161, 0.0762, 0.3151], ["N", 0.1519, 0.5579, 0.9539], ["O", 0.2804, 0.8693, 0.8699], ["Nb", 0.8222, 0.7405, 0.337], ["Zr", 0.6314, 0.8034, 0.0817], ["O", 0.2902, 0.4161, 0.7455], ["Nb", 0.5403, 0.0744, 0.0358], ["O", 0.1839, 0.9434, 0.0788], ["Nb", 0.0064, 0.4862, 0.0065], ["O", 0.77, 0.402, 0.091], ["N", 0.7809, 0.1578, 0.3468], ["O", 0.7433, 0.4138, 0.836], ["Nb", 0.065, 0.9705, 0.7622], ["O", 0.5371, 0.319, 0.7589], ["O", 0.9508, 0.985, 0.649], ["Zr", 0.7995, 0.0229, 0.2191], ["N", 0.7278, 0.8036, 0.8952], ["N", 0.0754, 0.7948, 0.8045], ["O", 0.0227, 0.7669, 0.0603], ["O", 0.8141, 0.6578, 0.4931], ["O", 0.4372, 0.1025, 0.6302], ["O", 0.1291, 0.256, 0.6703], ["O", 0.2596, 0.4322, 0.2177], ["Zr", 0.0191, 0.068, 0.0436], ["O", 0.5232, 0.7885, 0.2484], ["O", 0.128, 0.1716, 0.1406], ["O", 0.2641, 0.5642, 0.4148], ["Zr", 0.4562, 0.3088, 0.9302], ["Zr", 0.3205, 0.524, 0.0622], ["Nb", 0.0817, 0.8104, 0.2141], ["N", 0.7173, 0.6178, 0.279], ["N", 0.1482, 0.2725, 0.3566], ["O", 0.0054, 0.1025, 0.4554], ["O", 0.4547, 0.5395, 0.2324], ["O", 0.5757, 0.6322, 0.7356], ["O", 0.1055, 0.5678, 0.728], ["Zr", 0.3567, 0.005, 0.7702]]}, "structure_after_r2scan": {"lattice_angstrom": [[11.063, 0.25, -0.034], [0.25, 11.108, -0.041], [-0.034, -0.041, 11.235]], "sites_fractional": [["O", 0.4314, 0.2702, 0.3013], ["O", 0.6077, 0.2282, 0.9958], ["O", 0.2985, 0.0753, 0.2834], ["O", 0.8702, 0.5932, 0.9779], ["O", 0.2647, 0.3511, 0.9944], ["O", 0.1507, 0.8983, 0.3705], ["Zr", 0.8456, 0.0564, 0.5167], ["Zr", 0.7101, 0.5112, 0.4363], ["Zr", 0.3923, 0.6839, 0.3208], ["Nb", 0.213, 0.6778, 0.8199], ["Nb", 0.5, 0.7011, 0.6081], ["Nb", 0.2278, 0.5132, 0.5978], ["Zr", 0.8333, 0.3169, 0.2463], ["N", 0.6537, 0.3803, 0.3104], ["O", 0.7424, 0.4489, 0.6002], ["O", 0.3367, 0.6729, 0.9532], ["Zr", 0.2796, 0.2538, 0.1905], ["N", 0.4395, 0.8703, 0.6557], ["O", 0.867, 0.2334, 0.5983], ["Zr", 0.2246, 0.8421, 0.543], ["O", 0.702, 0.99, 0.0389], ["O", 0.9898, 0.4358, 0.1766], ["Zr", 0.6033, 0.1919, 0.3837], ["Nb", 0.5709, 0.9637, 0.5793], ["O", 0.617, 0.7965, 0.5353], ["O", 0.3282, 0.1925, 0.811], ["N", 0.8651, 0.167, 0.1012], ["O", 0.307, 0.3683, 0.5203], ["O", 0.5848, 0.0736, 0.2136], ["Zr", 0.6162, 0.4976, 0.152], ["Zr", 0.7982, 0.2756, 0.9519], ["Zr", 0.9659, 0.6338, 0.6087], ["O", 0.3953, 0.1727, 0.0616], ["Zr", 0.095, 0.4632, 0.3287], ["O", 0.0684, 0.7603, 0.5592], ["O", 0.6727, 0.1331, 0.558], ["N", 0.3016, 0.6723, 0.6508], ["O", 0.7162, 0.9527, 0.6867], ["Zr", 0.7169, 0.5972, 0.8507], ["O", 0.6322, 0.6335, 0.0223], ["O", 0.7604, 0.1663, 0.8163], ["N", 0.9968, 0.6919, 0.2992], ["Zr", 0.9315, 0.7634, 0.9172], ["Zr", 0.3979, 0.273, 0.6515], ["O", 0.1095, 0.1061, 0.8724], ["O", 0.7732, 0.837, 0.1903], ["N", 0.915, 0.9599, 0.9006], ["Nb", 0.3103, 0.8371, 0.0385], ["N", 0.2621, 0.7298, 0.1803], ["N", 0.4764, 0.4582, 0.0186], ["Nb", 0.7449, 0.9665, 0.8549], ["N", 0.0698, 0.4877, 0.5216], ["O", 0.5383, 0.0228, 0.8724], ["Zr", 0.0172, 0.2904, 0.5193], ["N", 0.514, 0.5829, 0.4706], ["O", 0.3703, 0.8333, 0.422], ["O", 0.8653, 0.6549, 0.7585], ["N", 0.9876, 0.3378, 0.9244], ["N", 0.9928, 0.9775, 0.2071], ["N", 0.5416, 0.0163, 0.4221], ["Zr", 0.4441, 0.956, 0.2892], ["N", 0.4581, 0.9147, 0.0771], ["N", 0.2031, 0.9815, 0.6614], ["O", 0.5345, 0.3162, 0.5206], ["O", 0.8204, 0.9131, 0.4014], ["O", 0.8973, 0.4022, 0.3935], ["Zr", 0.4291, 0.4256, 0.397], ["Zr", 0.1562, 0.2914, 0.8378], ["Zr", 0.7052, 0.2952, 0.6751], ["Zr", 0.1133, 0.0796, 0.317], ["N", 0.1374, 0.5629, 0.9536], ["O", 0.2975, 0.867, 0.8673], ["Nb", 0.8295, 0.7362, 0.3335], ["Zr", 0.6374, 0.8024, 0.0822], ["O", 0.2933, 0.4158, 0.7417], ["Nb", 0.5402, 0.0752, 0.0393], ["O", 0.1842, 0.9426, 0.0711], ["Nb", 0.0005, 0.4837, 0.0126], ["O", 0.7611, 0.3979, 0.0907], ["N", 0.7879, 0.159, 0.3428], ["O", 0.739, 0.4144, 0.8363], ["Nb", 0.0658, 0.9715, 0.7646], ["O", 0.5318, 0.3139, 0.7614], ["O", 0.9475, 0.9846, 0.6541], ["Zr", 0.8038, 0.0243, 0.2145], ["N", 0.7327, 0.8014, 0.9031], ["N", 0.0853, 0.7962, 0.8128], ["O", 0.0169, 0.7723, 0.071], ["O", 0.8263, 0.6549, 0.4888], ["O", 0.4464, 0.0971, 0.6327], ["O", 0.1166, 0.2749, 0.6682], ["O", 0.241, 0.4357, 0.2135], ["Zr", 0.0219, 0.0705, 0.0428], ["O", 0.5234, 0.7807, 0.2453], ["O", 0.1281, 0.1714, 0.1422], ["O", 0.2717, 0.5644, 0.4159], ["Zr", 0.4476, 0.3097, 0.929], ["Zr", 0.3098, 0.5257, 0.0663], ["Nb", 0.0892, 0.8069, 0.2205], ["N", 0.7278, 0.6156, 0.2724], ["N", 0.1248, 0.2821, 0.3533], ["O", 0.0152, 0.1065, 0.4655], ["O", 0.4465, 0.5299, 0.2338], ["O", 0.5763, 0.6314, 0.7379], ["O", 0.1116, 0.5677, 0.7255], ["Zr", 0.3666, 0.0009, 0.7691]]}, "run_times": ["r²SCAN and HSE06 on the channel's crystal in our DFT code (4 atoms): 11 s on 16 vCPUs (Intel Xeon).", "melt, quench and vibrations of the glass with PET-MAD, 6 runs (106 atoms): 2,060 to 2,138 s each on 4 vCPUs (AMD EPYC).", "r²SCAN relaxation of the glass in our DFT code, 6 runs (106 atoms): 208 to 1,317 s each on 16 vCPUs (AMD EPYC, Intel Xeon).", "levels of the glass in our DFT code, once with HSE06 and twice with dielectric-dependent PBE0, 6 runs (106 atoms): 224 to 548 s each on 16 vCPUs (AMD EPYC, Intel Xeon).", "melt and quench of the insulator on the channel with PET-MAD, 10 runs (282 atoms): 804 to 4,902 s each on 16 vCPUs (AMD EPYC, Intel Xeon).", "r²SCAN relaxation of the stack in our DFT code, 10 runs (372 atoms): 302 to 937 s each on 16 vCPUs (AMD EPYC, Intel Xeon)."]}